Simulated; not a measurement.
{"material": "amorphous SiO₂/largely crystalline HfO₂ with an oxide layer of Li", "family": "dipole layers between amorphous silica and largely crystalline hafnia", "design": {"dopant": "Li", "codopant": null, "share": 50}, "added_cations_1e14_per_cm2": {"Li": 7.26}, "method": "Learned potentials made this structure. NEP89 quenched the two films, and PET-MAD relaxed them, and then, with every mass set to 25 u, melted the middle of the stack at 5000 K, held it at 3200 K for 4.5 ps, cooled it to 1400 K in 9 ps and then to 100 K, and relaxed it. r²SCAN at 500 eV (PAW, Γ point, dipole correction) then relaxed it for up to 12 steps, towards 0.12 eV/Å. Atoms tagged 0 stayed where the potentials put them, and those tagged 2 moved as one body. The undoped stacks' and crystalline oxides' values were calculated beforehand in the DFT code, with the same PAW files. A threshold shift is the vacuum step of a blank, which is the same stack with a layer of HfO₂, less this stack's.", "check_against_measurements": "This method missed its check: for six elements, differences between mean shifts were 0.32 V off, where 0.25 was allowed and predicting no change gives 0.44. That supports a large change's direction, and not its size. The other quantities are unchecked. No measured shift was compared for Li.", "limits": "There is no silicon channel, gate metal or fixed charge, and the layer was put at the interface by hand. The potentials have no explicit long-range electrostatics. PET-MAD's energies favour large dipoles more than r²SCAN's do, so it probably exaggerates differences between layers. The slab's free faces can set its gap. The melt's height is fixed by an assumed volume for each oxide, which the added thickness mostly repeats.", "note": "This is one small glass. Its step scatters from glass to glass by 0.6 to 1.2 V, depending on the layer, so only the mean of many is a prediction. A state's shares are as the DFT code divides it among the atoms, and another division would give other shares.", "zero_of_the_shifts": "The blank only adds HfO₂ to HfO₂, which should shift nothing, yet its vacuum step lies 0.26 ± 0.05 V from that of the stack with no layer, for an unknown cause. So the zero of these shifts is unsure by about that much, and those from the blank were mostly more negative than the measured ones.", "threshold_shift_of_all_cells_V": {"mean": -0.852, "standard_error": 0.079, "cells": 126, "mean_from_the_stack_with_no_layer": -0.586}, "r2SCAN": {"vacuum_step_hafnia_less_silica_eV": -0.577, "slab_gap_eV": 4.344, "highest_filled_state_shares": {"Si": 0.0, "O": 0.94, "Hf": 0.05, "Li": 0.01}, "lowest_empty_state_shares": {"Si": 0.0, "O": 0.39, "Hf": 0.6, "Li": 0.01}, "threshold_shift_V": -0.949, "largest_force_left_eV_per_angstrom": 0.111, "dopants": {"Li": {"effective_coordination_number": 3.21, "oxygen_bond_angstrom": 1.988, "share_of_its_oxygens_on_Si": 0.5, "share_of_its_oxygens_on_Hf": 0.73}}, "Si_O_Si_bridges": 41, "oxygens_on_one_Si": 14, "O_O_bonds": 0}, "structure_from_the_learned_potentials": {"cell_angstrom": [10.5, 10.5, 27.0], "elements": "Si Si O O Si O Si O Si Si O O O O O O Si O O Si O O Si O O O O O Si O O O O Si O O Si Si O O Si O Si Si O O Si Si O O O O O O Si O O O O O O O Si O O Si O Si Si O O Si O O O Hf Hf O Hf Hf O Hf Hf O O O O O O Hf O O O O O O O O O Hf Hf O O O Hf Hf O O O Hf O O O O Hf O Hf O O Hf Hf O Hf Hf Hf Hf O O O O O Hf O Hf O O O O O Hf O O O Hf Li Li O Li Li Li O Li Li O O Li", "tags": "101011110001111000100001101100000001100111100011101010011100011000010001112212221112122122111221222121121112122221211122121121211122221121211122111111111111", "positions_angstrom": [[1.333, 0.141, 14.677], [3.743, 7.962, 6.086], [7.594, 8.92, 14.549], [6.683, 7.696, 7.98], [10.121, 4.8, 10.926], [1.322, 7.953, 9.354], [4.509, 9.89, 12.083], [2.686, 5.599, 9.136], [7.82, 4.75, 7.138], [2.595, 2.684, 7.415], [5.491, 1.182, 6.252], [3.124, 9.213, 11.697], [6.413, 4.85, 12.444], [2.446, 2.532, 11.793], [5.592, 10.177, 10.761], [7.615, 5.301, 8.657], [2.109, 6.927, 8.395], [10.08, 1.79, 8.251], [6.061, 6.569, 10.446], [6.416, 6.373, 8.865], [4.412, 10.348, 8.214], [3.906, 3.559, 7.734], [4.159, 0.345, 6.678], [5.382, 8.943, 13.102], [8.406, 6.96, 12.848], [9.396, 4.462, 6.975], [3.977, 3.339, 13.849], [3.917, 1.367, 10.205], [6.806, 7.455, 6.369], [1.114, 6.364, 7.263], [6.284, 1.548, 8.748], [2.072, 2.208, 8.851], [2.573, 7.153, 5.233], [4.028, 4.717, 8.855], [5.128, 5.672, 8.202], [0.004, 3.449, 10.132], [10.173, 7.784, 9.451], [6.64, 1.864, 7.183], [7.368, 5.939, 6.113], [4.149, 6.033, 12.472], [3.262, 2.114, 13.149], [0.479, 4.997, 12.264], [6.16, 8.167, 14.294], [9.496, 8.738, 6.441], [3.752, 9.564, 5.785], [1.523, 3.654, 6.742], [2.362, 1.762, 10.37], [10.136, 1.857, 9.879], [4.635, 4.375, 10.357], [0.493, 5.216, 5.046], [8.575, 4.613, 11.427], [6.892, 3.44, 6.906], [0.169, 9.986, 13.812], [9.544, 8.254, 8.002], [1.056, 6.641, 5.671], [10.087, 6.203, 10.008], [8.795, 1.42, 10.597], [8.679, 4.73, 14.106], [3.296, 7.754, 7.65], [2.926, 1.389, 6.524], [8.011, 1.134, 6.785], [5.583, 3.891, 15.886], [5.26, 5.494, 11.448], [10.473, 7.84, 5.488], [5.292, 7.533, 5.753], [9.605, 1.288, 6.757], [10.063, 10.273, 6.376], [5.12, 0.585, 9.476], [0.107, 3.94, 6.038], [7.954, 8.522, 5.898], [10.096, 2.412, 5.649], [7.978, 5.38, 12.812], [5.965, 0.681, 16.007], [4.314, 6.075, 16.51], [1.921, 4.103, 20.138], [8.64, 0.602, 21.519], [6.871, 2.467, 16.59], [4.639, 7.608, 19.944], [3.394, 0.604, 21.529], [6.054, 2.354, 20.419], [9.74, 8.728, 10.65], [9.585, 8.288, 14.375], [1.883, 2.507, 16.442], [9.891, 4.106, 19.933], [0.507, 2.322, 18.132], [9.89, 0.605, 19.937], [4.69, 2.358, 21.895], [9.544, 9.21, 16.23], [4.639, 0.608, 19.941], [0.807, 5.854, 20.419], [7.534, 7.491, 17.103], [0.568, 7.334, 13.426], [5.494, 8.614, 15.76], [9.888, 7.606, 19.934], [1.92, 7.606, 20.139], [8.601, 9.465, 18.396], [9.938, 2.357, 21.893], [7.498, 9.355, 21.943], [7.497, 5.85, 21.948], [0.451, 5.46, 14.268], [6.054, 9.354, 20.421], [3.269, 1.176, 17.067], [8.257, 3.987, 17.034], [2.247, 2.355, 21.954], [9.47, 7.708, 17.725], [10.041, 0.286, 17.764], [2.406, 5.544, 14.564], [2.248, 9.355, 21.954], [0.705, 9.176, 18.302], [3.392, 7.605, 21.531], [7.169, 0.604, 20.128], [4.64, 4.112, 19.944], [1.919, 0.605, 20.141], [6.011, 9.401, 18.218], [0.807, 2.354, 20.423], [4.255, 0.838, 12.885], [4.365, 5.248, 14.508], [5.914, 5.796, 18.418], [9.939, 9.351, 21.894], [8.643, 7.601, 21.52], [10.05, 4.169, 17.701], [7.496, 2.352, 21.942], [7.363, 9.68, 16.702], [5.304, 7.542, 17.634], [0.806, 9.354, 20.422], [4.103, 10.132, 16.184], [7.17, 4.104, 20.129], [3.586, 8.811, 17.556], [5.893, 2.637, 18.234], [2.644, 9.723, 14.895], [7.166, 7.602, 20.135], [3.392, 4.104, 21.53], [9.938, 5.852, 21.89], [8.642, 4.102, 21.518], [0.206, 5.986, 18.228], [0.469, 3.938, 15.9], [4.689, 5.855, 21.905], [8.368, 1.075, 16.888], [2.246, 5.855, 21.95], [4.698, 4.341, 17.707], [0.739, 0.731, 16.096], [9.867, 6.716, 15.7], [4.691, 9.357, 21.9], [6.052, 5.852, 20.426], [8.474, 10.098, 10.818], [7.898, 5.553, 15.724], [2.054, 1.647, 14.256], [2.673, 7.437, 12.685], [7.748, 2.887, 11.078], [9.967, 7.245, 11.864], [6.04, 6.576, 14.374], [1.329, 9.485, 11.019], [3.302, 0.264, 18.702], [2.825, 3.865, 17.457], [0.931, 0.922, 10.494], [2.106, 7.909, 18.102]]}, "structure_after_r2SCAN": {"cell_angstrom": [10.5, 10.5, 27.0], "elements": "Si Si O O Si O Si O Si Si O O O O O O Si O O Si O O Si O O O O O Si O O O O Si O O Si Si O O Si O Si Si O O Si Si O O O O O O Si O O O O O O O Si O O Si O Si Si O O Si O O O Hf Hf O Hf Hf O Hf Hf O O O O O O Hf O O O O O O O O O Hf Hf O O O Hf Hf O O O Hf O O O O Hf O Hf O O Hf Hf O Hf Hf Hf Hf O O O O O Hf O Hf O O O O O Hf O O O Hf Li Li O Li Li Li O Li Li O O Li", "tags": "101011110001111000100001101100000001100111100011101010011100011000010001112212221112122122111221222121121112122221211122121121211122221121211122111111111111", "positions_angstrom": [[1.212, 0.358, 14.418], [3.743, 7.962, 6.086], [7.515, 9.141, 14.219], [6.683, 7.696, 7.98], [10.053, 4.888, 10.835], [1.336, 7.956, 9.344], [4.378, 10.064, 12.006], [2.686, 5.594, 9.128], [7.82, 4.75, 7.138], [2.595, 2.684, 7.415], [5.491, 1.182, 6.252], [2.939, 9.522, 11.623], [6.366, 4.915, 12.408], [2.485, 2.724, 11.66], [5.543, 10.229, 10.753], [7.615, 5.301, 8.657], [2.109, 6.927, 8.395], [10.08, 1.79, 8.251], [6.063, 6.621, 10.425], [6.416, 6.373, 8.865], [4.412, 10.348, 8.214], [3.906, 3.559, 7.734], [4.159, 0.345, 6.678], [5.153, 9.018, 12.988], [8.394, 7.036, 12.702], [9.396, 4.462, 6.975], [3.869, 3.522, 13.808], [3.92, 1.424, 10.178], [6.806, 7.455, 6.369], [1.114, 6.364, 7.263], [6.284, 1.548, 8.748], [2.072, 2.208, 8.851], [2.573, 7.153, 5.233], [4.028, 4.717, 8.855], [5.128, 5.672, 8.202], [-0.042, 3.55, 10.038], [10.199, 7.866, 9.441], [6.64, 1.864, 7.183], [7.368, 5.939, 6.113], [4.11, 6.172, 12.342], [3.23, 2.302, 13.039], [0.414, 5.136, 12.156], [6.101, 8.335, 14.097], [9.496, 8.738, 6.441], [3.752, 9.564, 5.785], [1.523, 3.654, 6.742], [2.354, 1.787, 10.356], [10.112, 1.947, 9.873], [4.658, 4.391, 10.344], [0.493, 5.216, 5.046], [8.514, 4.674, 11.344], [6.892, 3.44, 6.906], [0.095, 10.226, 13.461], [9.544, 8.254, 8.002], [1.056, 6.641, 5.671], [10.012, 6.288, 9.942], [8.758, 1.525, 10.577], [8.613, 4.846, 14.027], [3.296, 7.754, 7.65], [2.926, 1.389, 6.524], [8.011, 1.134, 6.785], [5.574, 4.186, 15.641], [5.24, 5.555, 11.395], [10.473, 7.84, 5.488], [5.292, 7.533, 5.753], [9.605, 1.288, 6.757], [10.063, 10.273, 6.376], [5.104, 0.615, 9.458], [0.107, 3.94, 6.038], [7.954, 8.522, 5.898], [10.096, 2.412, 5.649], [7.935, 5.464, 12.722], [5.901, 0.928, 15.695], [4.217, 6.342, 16.304], [1.876, 4.355, 19.831], [8.596, 0.854, 21.213], [6.822, 2.706, 16.291], [4.594, 7.86, 19.637], [3.349, 0.856, 21.222], [6.01, 2.606, 20.112], [9.751, 8.828, 10.626], [9.512, 8.498, 14.106], [1.826, 2.738, 16.164], [9.847, 4.358, 19.627], [0.473, 2.572, 17.846], [9.846, 0.857, 19.63], [4.645, 2.609, 21.589], [9.467, 9.462, 15.917], [4.595, 0.86, 19.635], [0.763, 6.106, 20.112], [7.481, 7.732, 16.807], [0.546, 7.57, 13.211], [5.46, 8.844, 15.537], [9.844, 7.857, 19.628], [1.875, 7.858, 19.832], [8.55, 9.709, 18.096], [9.893, 2.609, 21.587], [7.453, 9.607, 21.636], [7.453, 6.102, 21.642], [0.399, 5.683, 14.122], [6.01, 9.606, 20.114], [3.204, 1.387, 16.744], [8.191, 4.216, 16.817], [2.202, 2.606, 21.648], [9.421, 7.958, 17.436], [9.969, 0.539, 17.479], [2.339, 5.811, 14.376], [2.204, 9.607, 21.647], [0.65, 9.43, 17.985], [3.348, 7.856, 21.224], [7.125, 0.856, 19.821], [4.595, 4.364, 19.637], [1.875, 0.856, 19.834], [5.988, 9.652, 17.949], [0.762, 2.606, 20.116], [4.236, 1.011, 12.86], [4.294, 5.467, 14.364], [5.9, 6.04, 18.118], [9.894, 9.602, 21.587], [8.599, 7.852, 21.214], [9.983, 4.409, 17.437], [7.452, 2.604, 21.636], [7.304, 9.934, 16.415], [5.261, 7.802, 17.392], [0.761, 9.605, 20.116], [4.03, 10.371, 15.831], [7.125, 4.356, 19.822], [3.556, 9.117, 17.271], [5.844, 2.862, 17.935], [2.484, 9.898, 14.66], [7.122, 7.854, 19.829], [3.348, 4.356, 21.223], [9.894, 6.103, 21.584], [8.598, 4.353, 21.212], [0.158, 6.229, 17.932], [0.419, 4.168, 15.646], [4.645, 6.107, 21.599], [8.301, 1.321, 16.6], [2.202, 6.107, 21.643], [4.669, 4.58, 17.464], [0.614, 0.979, 15.806], [9.823, 6.975, 15.455], [4.647, 9.609, 21.593], [6.008, 6.104, 20.12], [8.478, 10.201, 10.799], [7.678, 5.809, 15.546], [1.953, 1.841, 14.024], [2.556, 7.649, 12.608], [7.684, 2.974, 11.017], [9.967, 7.255, 11.747], [6.029, 6.75, 14.224], [0.971, 9.754, 11.495], [3.279, 0.448, 18.372], [2.814, 4.085, 17.132], [0.881, 1.049, 10.553], [2.056, 8.194, 17.745]]}, "run_times": ["melt and quench of 2 cells with the learned potential PET-MAD, 64 runs (156 atoms): 1,979 to 5,468 s each on 4 vCPUs (AMD EPYC, Intel Xeon).", "r²SCAN relaxation, 126 runs (156 atoms): 79 to 797 s each on 16 vCPUs (AMD EPYC, Intel Xeon).", "HSE06 single point, 4 runs (156 atoms): 360 to 636 s each on 16 vCPUs (AMD EPYC, Intel Xeon)."]}